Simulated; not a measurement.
{"formula": "HfCoZn", "space_group": "Cmcm", "property": "relaxed structure and formation energy", "method": {"name": "r²SCAN", "program": "dft", "known_error": "On alloys and other crystals with few anions or none in our tests, it missed measured formation enthalpies by 0.05 eV per atom and volumes by 1.5% on average. Its competing phases and elements may have used one too. Put on one zero, their energies agreed within 0.13 meV per atom in nine of ten, but about one magnetic run in fifty ended in another state."}, "notes": ["A learned potential took the relaxation's first steps, and DFT finished it. No distortion of lower symmetry was looked for, except any that an order of spins or orbitals brings, so the crystal may be unstable against one.", "The values with spin–orbit coupling rest on a further run, with no atom moved. All the others leave it out.", "The hull is built from a list of measured and predicted phases of these elements, in the same method. Most of those were relaxed by a learned potential and then loosely by DFT, which in a few left the potential's cell as it was.", "In our tests the cohesive energies of 22 transition metals missed by 0.4 eV per atom on average, and a compound carries its elements' errors in proportion.", "The states at the Fermi level are averaged over about 0.1 eV.", "The formation energy is relative to hcp Hf, ferromagnetic fcc Co (lower in r²SCAN than its usual form) and hcp Zn.", "Our list of phases has no other structure of this formula, so none was compared.", "r²SCAN puts the magnetic metals Cr, Fe and Co too low in energy beside many of their compounds, so one that has been made can seem unstable, most of all where that element is among its competing phases. In our tests, the formation energies of CoSb, Co₂P, Zr₂Co, HfCo₂, FeGe, FeSi and Cr₃Si lay about 0.1 to 0.2 eV per atom above measured ones, but those of Pt's alloys with Cr or Fe (CrPt₃, FePt, FePt₃ and Fe₃Pt) lay about as far below."], "values": {"formation_energy_eV_per_atom": -0.308, "energy_above_hull_meV_per_atom": 0, "cohesive_energy_eV_per_atom": 4.49, "band_gap_eV": 0.0, "states_at_fermi_level_per_eV_per_atom": 0.46, "unenhanced_sommerfeld_coefficient_mJ_per_K2_per_mol_of_atoms": 1.07, "density_g_per_cm3": 11.32, "volume_Å3_per_atom": 14.81, "magnetic_order": "none", "formation_energy_with_spin_orbit_eV_per_atom": -0.313, "band_gap_with_spin_orbit_eV": 0.0, "states_at_fermi_level_with_spin_orbit_per_eV_per_atom": 0.46, "dimensions_of_bonding": 3, "is_polar": false, "nearest_neighbours_Å": {"Co–Zn": 2.51, "Hf–Co": 2.64}, "neighbours": {"Hf": "5 Co (2 at 2.64, 2 at 2.70 and 1 at 2.71 Å), 6 Zn (2 at 2.88 and 4 at 3.00 Å) and 4 Hf at 3.29 Å", "Co": "4 Zn at 2.51 Å and 5 Hf (2 at 2.64, 2 at 2.70 and 1 at 2.71 Å)", "Zn": "4 Co at 2.51 Å, 2 Zn at 2.51 Å and 6 Hf (2 at 2.88 and 4 at 3.00 Å)"}, "shortest_distances_of_other_pairs_Å": {"Co–Co": 3.04}, "lowest_mixture_of_other_formulas": [{"formula": "HfCo", "space_group": "Pm-3m", "share_of_atoms": 0.431, "formation_energy_eV_per_atom": -0.412, "structure_is_from": "the Materials Project"}, {"formula": "Hf6Zn23", "space_group": "Fm-3m", "share_of_atoms": 0.42, "formation_energy_eV_per_atom": -0.219, "structure_is_from": "Alexandria"}, {"formula": "Hf6Co23", "space_group": "Fm-3m", "share_of_atoms": 0.148, "formation_energy_eV_per_atom": -0.211, "structure_is_from": "the Materials Project"}], "energy_above_that_mixture_meV_per_atom": -7}, "structure": {"cell": {"a": 3.981, "b": 8.879, "c": 5.027}, "sites": [["Hf", "4c", 0, 0.2914, 0.25], ["Co", "4c", 0, 0.5965, 0.25], ["Zn", "4a", 0, 0, 0]], "relaxed_in": "r²SCAN", "before_relaxation": {"source": "a calculated one from the Alexandria database", "space_group": "Cmcm", "cell": {"a": 4.028, "b": 8.918, "c": 5.074}, "sites": [["Hf", "4c", 0, 0.2918, 0.25], ["Co", "4c", 0, 0.5987, 0.25], ["Zn", "4a", 0, 0, 0]]}}, "notes_on_the_results": {"notes": ["The relaxed crystal is itself among the listed phases, one from Alexandria.", "No lower state came from starting with parallel or opposed spins."]}, "run_times": {"relaxation_and_ground_state": ["The learned potential PET-OMat, first guess at the structure, which DFT may not use (6 atoms): 8 s on 4 vCPUs (AMD EPYC).", "r²SCAN single point, 7 runs (6 atoms): from 11 s (120 k-points, spin-polarised) to 33 s (480 k-points, spin-polarised, light settings) on 4 vCPUs (AMD EPYC), summing to 2.2 min.", "r²SCAN single point, 4 runs (12 atoms, 240 k-points, spin-polarised, light settings): 13 to 22 s each on 16 vCPUs (AMD EPYC), summing to 78 s.", "r²SCAN relaxation (6 atoms, 480 k-points, 6 steps): 25 s on 4 vCPUs (AMD EPYC).", "r²SCAN single point with band energies (6 atoms, 480 k-points, bands at 394 k-points): 12 s on 16 vCPUs (AMD EPYC).", "r²SCAN single point with density of states (6 atoms, 300 k-points, 2,400-point k-mesh for the density of states): 18 s on 4 vCPUs (AMD EPYC).", "r²SCAN+SOC single point with density of states (6 atoms, 300 k-points, 2,400-point k-mesh for the density of states): 27 s on 16 vCPUs (AMD EPYC).", "Together these used 43 vCPU-minutes."]}}